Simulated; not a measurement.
{"formula": "Sc4Mg3Ru", "space_group": "P4/mmm", "property": "relaxed structure and formation energy", "method": {"name": "r²SCAN", "program": "dft", "known_error": "On alloys and other crystals with few anions or none in our tests, it missed measured formation enthalpies by 0.05 eV per atom and volumes by 1.5% on average. Its competing phases and elements may have used any of our builds. Put on one zero, their energies agreed within 0.13 meV per atom in nine of ten, but about one magnetic run in fifty ended in another state."}, "notes": ["A learned potential took the relaxation's first steps, and DFT finished it. No distortion of lower symmetry was looked for, except any that an order of spins or orbitals brings, so the crystal may be unstable against one.", "The hull is built from a list of measured and predicted phases of these elements, in the same method. Most of those were relaxed by a learned potential and then loosely by DFT, which in a few left the potential's cell as it was.", "In our tests the cohesive energies of 22 transition metals missed by 0.4 eV per atom on average, and a compound carries its elements' errors in proportion.", "The states at the Fermi level are averaged over about 0.1 eV.", "A label such as Sc1 counts that element's sites, in the structure's order.", "The formation energy is relative to hcp Sc (ferromagnetic in r²SCAN, unlike the real metal; the moments lower that metal by about 40 meV per Sc atom), hcp Mg and hcp Ru.", "Our list of phases has no other structure of this formula, so none was compared."], "structure": {"cell": {"a": 3.257, "c": 16.423}, "sites": [["Sc", "2g", 0, 0, 0.1354], ["Sc", "2g", 0, 0, 0.4081], ["Mg", "1c", 0.5, 0.5, 0], ["Mg", "2h", 0.5, 0.5, 0.2679], ["Ru", "1d", 0.5, 0.5, 0.5]], "relaxed_in": "r²SCAN", "before_relaxation": {"source": "a calculated one from the Alexandria database", "space_group": "P4/mmm", "cell": {"a": 3.263, "c": 16.414}, "sites": [["Sc", "2g", 0, 0, 0.1348], ["Sc", "2g", 0, 0, 0.4073], ["Mg", "1c", 0.5, 0.5, 0], ["Mg", "2h", 0.5, 0.5, 0.267], ["Ru", "1d", 0.5, 0.5, 0.5]]}}, "values": {"formation_energy_eV_per_atom": -0.224, "energy_above_hull_meV_per_atom": 8, "cohesive_energy_eV_per_atom": 3.67, "band_gap_eV": 0.0, "states_at_fermi_level_per_eV_per_atom": 0.54, "unenhanced_sommerfeld_coefficient_mJ_per_K2_per_mol_of_atoms": 1.28, "density_g_per_cm3": 3.37, "volume_Å3_per_atom": 21.77, "magnetic_order": "none", "dimensions_of_bonding": 3, "is_polar": false, "nearest_neighbours_Å": {"Sc–Ru": 2.75, "Sc–Mg": 3.17}, "neighbours": {"Sc1": "8 Mg (4 at 3.17 and 4 at 3.20 Å) and 4 Sc at 3.26 Å [cuboctahedron]", "Sc2": "4 Ru at 2.75 Å, 5 Sc (1 at 3.02 and 4 at 3.26 Å) and 4 Mg at 3.26 Å", "Mg1": "8 Sc at 3.20 Å and 4 Mg at 3.26 Å [cuboctahedron]", "Mg2": "8 Sc (4 at 3.17 and 4 at 3.26 Å) and 4 Mg at 3.26 Å [cuboctahedron]", "Ru": "8 Sc at 2.75 Å [cube]"}, "shortest_distances_of_other_pairs_Å": {"Ru–Ru": 3.26, "Mg–Ru": 3.81}, "lowest_mixture_of_other_formulas": [{"formula": "ScMg", "space_group": "Pm-3m", "share_of_atoms": 0.5, "formation_energy_eV_per_atom": -0.039, "structure_is_from": "the Materials Project"}, {"formula": "Sc2MgRu", "space_group": "P4/mmm", "share_of_atoms": 0.5, "formation_energy_eV_per_atom": -0.425, "structure_is_from": "the Materials Project"}], "energy_above_that_mixture_meV_per_atom": 8}, "notes_on_the_results": {"notes": ["The relaxed crystal is itself among the listed phases, one from Alexandria.", "No lower state came from starting with parallel or opposed spins."]}, "run_times": {"relaxation_and_ground_state": ["The learned potential PET-MAD, first guess at the structure, which DFT may not use (8 atoms): 10 s on 4 vCPUs (AMD EPYC).", "r²SCAN single point, 10 runs: from 10 s (8 atoms, 256 k-points, light settings) to 29 s (16 atoms, 128 k-points, spin-polarised, light settings) on 4 vCPUs (AMD EPYC), summing to 3.0 min.", "r²SCAN single point (16 atoms, 128 k-points, spin-polarised, light settings): 13 s on 16 vCPUs (AMD EPYC).", "r²SCAN relaxation (8 atoms, 256 k-points, 5 steps): 19 s on 4 vCPUs (AMD EPYC).", "r²SCAN single point with band energies (8 atoms, 288 k-points, bands at 141 k-points): 9 s on 16 vCPUs (AMD EPYC).", "Together these used 20 vCPU-minutes."]}}